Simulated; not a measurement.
{"material": "I4/mmm Gd₂BiO₂(101) on C2/m Ni₃Sn₄(20-1)", "family": "joints between two conductors", "design": {"substrate": "Ni3Sn4", "film": "Gd2BiO2", "fit": 1}, "method": "One abrupt interface between two stoichiometric slabs in vacuum, at 0 K, with the film strained to the substrate. Indices are on the axes of each space group's standard setting. Each crystal was relaxed beforehand in r²SCAN+rVV10 in VASP. The learned potential PET-MAD ranked its faces and endings, and with D3 chose the arrangement, and but for magnetic metals and some other magnets set the film's thinning and inner displacements and each slab's far face, which DFT holds as they are. r²SCAN+rVV10 in our DFT code (PAW, 480 eV, dipole correction) relaxed up to 6 Å on each side of the interface, and the same atoms of each slab alone, for up to three pairs of endings. The values are those of the pair with the highest work of separation less the cost of its two cuts, which is the potential's less what the bare slabs gain in DFT.", "check_against_measurements": {"summary": "The works were compared with published values for 30 pairs. The 6 pairs of solid elements, whose values rest on estimated surface energies, were 0.27 J/m² off (root mean square), but the 24 of a metal on a carbide, nitride or boride, mostly measured as liquid drops and then raised by 28% (the median by which the solid metals' calculated surface energies exceed their liquids' measured surface tensions), were 1.3 J/m² too high on average, and their differences hardly beat predicting none (1.15 against 1.26 J/m²). The work functions of 41 faces, nearly all of elements, were 0.31 eV off, and 0.11 eV too low on average. Works between other compounds, and the distance, are unchecked. About a fifth of the library was added after this comparison: most of its magnets, ordered alloys and semimetals, every crystal of over 24 atoms, and those with Pr, Nd or a noble gas.", "properties": {"work of separation": {"bar": "missed, with an error in a change of 1.18 J/m², against a bar of 0.45 and 1.44 for predicting no change", "least_change_taken_as_resolved": "1.45 J/m²"}, "contact potential": {"bar": "missed, with an error in a change of 0.41 eV, against a bar of 0.30 and 0.82 for predicting no change", "least_change_taken_as_resolved": "0.45 eV"}}}, "known_limit": "Where our DFT code holds a lanthanide's 4f shell in the core, it uses pslibrary's PAW files with an added f projector. That projector was set by agreement with VASP, so a repeat in VASP isn't wholly independent.", "warnings": ["The 4f electrons of Gd are held in the core, as for a trivalent atom, by pslibrary's PAW files with an added f projector that was set by agreement with VASP.", "Nothing tests how far the two crystals would react in time, or whether this interface could be grown. Other faces, endings or oxygen contents can give very different values."], "substrate": {"formula": "Ni3Sn4", "space_group": "C2/m", "lattice_lengths_A": [12.135, 4.041, 5.201], "face": "(20-1)", "cells_in_the_ending": 1, "outer_planes_before_relaxing": "Sn, Ni at 0.3 Å, Ni at 0.7 Å, Ni at 1.2 Å", "on_the_relaxed_bare_face": "each element's outermost atom lies at a depth of 0.0 Å for Sn and 0.5 Å for Ni", "bare_work_function_eV": 4.42}, "film": {"formula": "Gd2BiO2", "space_group": "I4/mmm", "lattice_lengths_A": [3.882, 3.882, 13.511], "face": "(101)", "cells_in_the_ending": 1, "outer_planes_before_relaxing": "Bi, O at 0.9 Å, Gd at 1.2 Å, Gd at 2.5 Å", "on_the_relaxed_bare_face": "each element's outermost atom lies at a depth of 0.0 Å for Bi, 0.2 Å for O and 0.4 Å for Gd", "note": "The lattice lengths are the unstrained crystal's, and the bare levels the strained film's.", "bare_work_function_eV": 3.92}, "fit": "1 cell of Gd₂BiO₂(101) on 1 of Ni₃Sn₄(20-1), with [010] along [010], in 27.8 Å² and 41 atoms; the film is strained by +4.1% and −2.1% in the plane and −0.7% along its normal", "values": {"work_of_separation_J_per_m2": 1.81, "shortest_distance_across_A": 2.15, "contact_potential_eV": -0.49}, "standard_errors": {"work_of_separation_J_per_m2": 0.07, "contact_potential_eV": 0.79, "shortest_distance_across_A": 0.12}, "definitions": {"work_of_separation_J_per_m2": "The energy to part the interface into two relaxed slabs, with the film still strained.", "shortest_distance_across_A": "The shortest distance between an atom of the substrate and one of the film.", "contact_potential_eV": "The film's work function less the substrate's, on the bare faces that join.", "standard_errors": "Rough allowances for tied endings, a field in a slab, charge in r²SCAN's bands or a semimetal's gap on the k-mesh. They aren't statistical, and leave out the method's own error."}, "search": ["the learned potential PET-MAD, with D3's dispersion, relaxed 126 placings of 9 pairs of endings, and has a work of separation of 1.82 J/m² for this one", "Ni₃Sn₄ ends, before relaxing and in one cell of its face, in Sn, Ni at 0.3 Å, Ni at 0.7 Å, Ni at 1.2 Å", "Gd₂BiO₂ ends, before relaxing and in one cell of its face, in Bi, O at 0.9 Å, Gd at 1.2 Å, Gd at 2.5 Å", "the potential has no spin, and was given Y in place of Gd"], "other_endings": ["in the same DFT with Gd₂BiO₂ ending in O, Gd at 0.3 Å, Gd at 1.6 Å, O at 1.9 Å, which ranks 0.15 J/m² behind: contact potential −2.06 eV and work of separation 1.66 J/m², with a bare work function of 2.35 eV for Gd₂BiO₂ and O–Ni nearest across (its joined cell's furthest atom, of Gd, moved 0.36 Å)", "in the same DFT with Gd₂BiO₂ ending in Gd, O at 0.3 Å, Bi at 1.2 Å, O at 2.2 Å, which ranks 0.27 J/m² behind: contact potential −1.82 eV and work of separation 1.61 J/m², with a bare work function of 2.60 eV for Gd₂BiO₂ and O–Ni nearest across (its joined cell's furthest atom, of Gd, moved 0.40 Å)", "another pair of endings ties with the first, in this ranking or in the potential's alone, so its values could have come first"], "bonding": "shortest distance across 2.15 Å (O–Sn, the film's atom first); contacts within 1.17 times their covalent radii and 0.7 Å of both atoms' shortest: O–Sn 3.6 per nm² at 2.15 Å, Bi–Ni 7.2 per nm² at 2.57–2.69 Å, Gd–Ni 3.6 per nm² at 3.44 Å", "structure": {"cell_A": [[4.041, 0.0, 0.0], [2.02, 6.879, 0.0], [0.0, 0.0, 40.32]], "symbols": "Sn Sn Sn Ni Ni Ni Sn Sn Sn Sn Ni Ni Ni Sn Sn Sn Sn Ni Ni Ni Sn O Gd Gd O Bi O Gd Gd O Bi O Gd Gd O Bi O Gd Gd O Bi", "substrate_atoms": 21, "positions_from_the_learned_potential_A": [[2.02, 2.36, 6.82], [4.04, 4.74, 7.04], [2.02, 6.81, 8.39], [2.02, 4.16, 8.8], [2.02, 1.39, 9.16], [4.04, 5.6, 9.65], [4.04, 2.89, 9.79], [2.02, 5.07, 11.25], [2.02, 0.52, 11.52], [4.04, 2.7, 12.82], [2.02, 6.85, 13.15], [2.02, 4.15, 13.57], [2.02, 1.41, 13.98], [4.04, 5.59, 14.35], [4.04, 0.87, 15.63], [2.02, 3.22, 15.86], [4.04, 5.36, 17.37], [4.04, 2.65, 17.54], [4.04, 0.01, 18.01], [2.02, 4.11, 18.25], [2.02, 1.51, 18.61], [2.02, 5.02, 33.5], [4.04, 4.14, 33.07], [2.02, 6.63, 31.93], [4.04, 5.69, 31.67], [2.01, 2.4, 31.02], [2.02, 6.11, 29.84], [4.04, 5.12, 29.45], [4.04, 0.92, 28.37], [4.04, 6.83, 28.06], [2.02, 3.61, 27.13], [4.04, 0.39, 26.2], [4.04, 6.3, 25.89], [4.05, 2.05, 24.72], [2.02, 1.05, 24.43], [2.02, 4.63, 23.59], [4.04, 1.48, 22.57], [2.02, 0.46, 22.34], [4.04, 2.97, 20.96], [2.02, 1.97, 20.75], [2.02, 5.59, 20.37]], "relaxed_positions_A": [[2.02, 2.36, 6.82], [4.04, 4.74, 7.04], [2.02, 6.81, 8.39], [2.02, 4.16, 8.8], [2.02, 1.39, 9.16], [4.04, 5.6, 9.65], [4.04, 2.89, 9.79], [2.02, 5.07, 11.25], [2.02, 0.52, 11.52], [4.04, 2.7, 12.82], [2.02, 6.85, 13.15], [2.02, 4.15, 13.57], [2.02, 1.44, 13.98], [4.04, 5.63, 14.38], [4.04, 0.91, 15.64], [2.01, 3.25, 15.88], [4.04, 5.38, 17.42], [4.04, 2.66, 17.54], [4.04, 0.04, 18.05], [2.02, 4.14, 18.26], [2.02, 1.53, 18.63], [2.02, 5.01, 33.62], [4.05, 4.14, 33.19], [2.02, 6.63, 32.05], [4.04, 5.69, 31.79], [2.02, 2.4, 31.14], [2.02, 6.11, 29.95], [4.05, 5.12, 29.57], [4.05, 0.91, 28.49], [4.05, 6.82, 28.18], [2.02, 3.61, 27.25], [4.05, 0.39, 26.32], [4.05, 6.3, 26.01], [4.05, 2.08, 24.82], [2.03, 1.06, 24.52], [2.03, 4.65, 23.58], [4.05, 1.51, 22.63], [2.02, 0.44, 22.41], [4.05, 2.99, 20.97], [2.03, 1.94, 20.75], [2.02, 5.58, 20.39]], "largest_force_eV_per_A": 0.016}, "run_times": ["structure search with the learned potential PET-MAD and D3 (41 atoms): 171 s on 16 vCPUs (AMD EPYC).", "r²SCAN+rVV10 relaxation of a slab in our DFT code, 6 runs (20 to 41 atoms): 65 to 251 s each on 16 vCPUs (Intel Xeon).", "r²SCAN+rVV10 single point of a slab in our DFT code, 6 runs (20 to 41 atoms): 90 to 728 s each on 16 vCPUs (Intel Xeon).", "r²SCAN+rVV10 relaxation of a slab in our DFT code (21 atoms): 44 s on 16 vCPUs (Intel Xeon).", "r²SCAN+rVV10 single point of a slab in our DFT code (21 atoms): 30 s on 16 vCPUs (Intel Xeon)."]}